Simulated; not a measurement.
{"defect": "a dangling bond on Ga, backed by three N", "passivant": "OH", "place": "0.8 Å into the Al₀.₂₅Ga₀.₇₅N from interface 1, the Ga face, (0001), of Al₀.₂₅Ga₀.₇₅N under Al₂O₃", "stack": "Al₂O₃ on Al₀.₂₅Ga₀.₇₅N(0001)", "series": ["one dangling bond's passivants (at H159, a dangling bond on Ga, backed by three N) in a stack of Al₂O₃ on Al₀.₂₅Ga₀.₇₅N(0001), by the passivant", "OH, at the dangling bond that H159 leaves in a stack of Al₂O₃ on Al₀.₂₅Ga₀.₇₅N(0001), and in stacks of the same bonding, by the channel's share of Al"], "model": "The clean cell has 285 atoms and is 11.5 × 11.5 Å in the plane. It repeats 13 Å of Al₀.₂₅Ga₀.₇₅N and 11 Å of amorphous Al₂O₃, with no vacuum. The cell is a periodic stack of 13 Å of Al₀.₂₅Ga₀.₇₅N(0001), at GaN's r²SCAN lattice in the plane, and 11 Å of amorphous Al₂O₃, of about 3.2 g/cm³. The alloy's Al atoms lie at random, while its band edges are those of an ordered crystal. The channel's two faces have 12 N–Al, 10 Ga–O, 4 Al–O, 3 N–H and 1 Ga–H bonds. The film has just enough oxygen to close every shell. The learned potentials NEP89 and PET-MAD melted the film and cooled it over about 110 ps, with restraints that kept the faces' chosen bonds, the layers and a small dipole, and hindered its crystallising. It was chosen from several such quenches for a clean gap and a weak field in the channel, in r²SCAN, as Al₂O₃ on GaN(0001), whose elements were then changed. r²SCAN made and undid 24 defects in it, to let it settle, and relaxed its atoms and its period. A real interface has many local structures, and this is only one model. The disorder of so small a cell leaves a built-in field of about 0.6 V/nm in the film, in HSE06, which shifts its levels with depth. The Al₂O₃ has partly ordered, following the crystal, with its O in five planes, so it is no true glass, though its band edges are taken as the glass's.", "method": "Plane-wave PAW DFT in our DFT code, with waves that fade out about a cutoff of 510 eV and end at 561, the one k-point (¼, ¼, ¼) and 0.01 eV of Gaussian smearing. The meta-GGA r²SCAN and the screened hybrid HSE06 each relaxed all the atoms, at a fixed lattice. The learned potential PET-MAD, which knows no charge, relaxed 12 starts of the bare defect and 52 with the passivant, and proposed their forms. Rough neutral single points, and then the relaxed states' orbitals, suggested which charges could be stable with the Fermi level between about -0.2 and 5.2 eV on HSE06's scale below. No charge past ±4 was tried, nor past ±2 in a cell that differs from the clean one only by an O atom or an added H. r²SCAN relaxed the likeliest forms, and any that were built by rule, with the charge +1, 0 or −1 when bare and +2, +1 or 0 with the passivant. In each charge that the passivated one held, it also relaxed any new form among the lowest two that another learned potential found from those forms and 32 or more distortions. For the passivated defect that search had two rounds, whose starts and forms are counted together, repeats included. The second had more and other distortions, and handed up to twice as many forms to r²SCAN. HSE06 relaxed the lowest of them, and further starts. Each charge's lowest state was then solved again with a free spin and a search for lower electronic states. A charge counts only if it stays at the defect, and its periodic images are removed by this study's own solution of Komsa and Pasquarello's model for layered dielectrics. The single points are only of the charges that HSE06 holds. So small a cell can't show a shallow level. A layer's band edges are calculated apart, in the same functional on a k-mesh, and lined up by the potential at its inner atoms. They are the bulk material's, and lack a thin layer's confinement, though a monolayer's are those of the lone sheet. A crystal's have r²SCAN's shift from spin–orbit coupling, which nothing else has, and a glass's lie in the tails of its bands. No energy has vibrations or temperature.", "known_errors": "Against 10 measured activation energies of H₂'s reaction with dangling bonds and of the H's loss, with zero-point terms, HSE06 was 0.35 eV off on average (16% of their size). That missed our marks, but beat predicting no change between like cases. The others' mean misses were: HISS 0.36 eV (17%), r²SCAN 0.39 eV (18%). At the Si and Ge of a channel, its barriers counted from H₂ in the gas were on average 0.33 eV too low (21%), and its energies to free an H atom 0.48 eV too high (18%). Some of the measured barriers count from H₂ dissolved in the oxide, which could move that first error by 0.1 eV (6%) either way. Those are all in Si, SiGe, SiC or SiO₂, and no other material's, passivant's or step's energy was checked. r²SCAN's anharmonic X–H stretches were on average 2.6% from 12 measured ones, some of them on free surfaces. That failed our check, as it did no better between like cases than predicting no change. Against 10 measured levels of dangling bonds at Si and SiC under SiO₂, HSE06 was 0.58 eV off on average (28% of the gap). That failed our check, as it did no better between like cases than predicting no change. On Si its +1/0 levels were on average 0.31 eV too low (28%), and its 0/−1 levels 0.13 eV too high (12%). On SiC those of a C adatom over a second-layer C, which may not be the measured centre, were 2.01 eV too high (62%). On the hollow site, which was tried afterwards, its +1/0 level was 0.43 eV too low (13%), and its 0/−1 level 0.92 eV too high (28%). Against 46 measured levels of main-group defects in bulk crystals, placed in the middle of such stacks' channels, HSE06 gave a value for 43, and was 0.13 eV off on average (7% of the gap). That missed our marks, but beat predicting no change between like cases. Against 24 measured levels of transition metals placed likewise, HSE06 was 0.18 eV off on average (13% of the gap). That passed our check. Against 9 measured levels in insulators, which are less surely assigned, HSE06 gave a value for 7, and was 0.54 eV off on average (8% of the insulator's calculated gap), mostly too low. That missed our marks, but beat predicting no change between like cases. Against 36 measured valence offsets at insulators, HSE06 was 0.73 eV off on average (36% of their size), mostly too low. That missed our marks, but beat predicting no change between like cases. HSE06's isotropic hyperfine couplings were a median of 22% from 9 measured ones. That missed our marks, but beat predicting no change between like cases. This stack's HSE06 barrier for holes from Al₀.₂₅Ga₀.₇₅N into amorphous Al₂O₃, at its (0001) face, is 0.77 eV (77%) under the median of 2 laboratories' measurements. This stack's HSE06 barrier for electrons from Al₀.₂₅Ga₀.₇₅N into amorphous Al₂O₃, at its (0001) face, is 0.64 eV (30%) under one laboratory's measurement. A 4×4 k-mesh moved r²SCAN's formation energies of seven defects by up to 0.03 eV (about 1%) in a stack on Si that is 12 Å wide, and a Si vacancy's by 0.18 eV (about 5%) in one of 11 Å. The search for forms had one round unless the method says two, and it can miss a lower one, above all in a glass. After one round, a harder search put some charge over 0.1 eV lower in r²SCAN in 18 of 70 random defects, by 0.55 eV on average (19% of those formation energies) and up to 1.3. After two, a third round did so in 8 of 50 others, by 0.47 eV on average (23% of those formation energies) and up to 1.0. A state with fewer than two unpaired electrons had our DFT code's light search for lower electronic states, and its standard one lowered none of 180 such states. In 139 defects, VASP's r²SCAN levels on the same structures differed by 0.02 eV on average (0.8% of the first layer's HSE06 gap). In 73 cases drawn at random, a wider search from another seed found a passivated form over 0.1 eV lower in r²SCAN for 21, by up to 3.44 eV (74% of its binding energy). In 69 cases, VASP's r²SCAN binding energy on the same structures differed by 0.03 eV on average (0.5%).", "notes": ["The stack was built round an H atom at this site, so a larger passivant may have less room than one that was there as the insulator grew.", "In each charge the search preferred forms in which the passivant stays as a cap on that atom. One with other bonds can be lower.", "In HSE06 the passivant isn't only a cap, as it also bonds to other atoms: in charge 0, Al199. Such a charge's energies aren't those of one bond.", "With the passivant: Other charges were tried only in r²SCAN, which gave none that HSE06 took up. This cell can't show a shallow level.", "With the passivant: The defect may have further levels in its own layer's wider gap, since a charge whose orbital lies in the bands of Al₀.₂₅Ga₀.₇₅N can't be kept on it here.", "With the passivant: In charge 0 it lies 0.3 Å into the amorphous Al₂O₃ from interface 1, the Ga face, (0001), of Al₀.₂₅Ga₀.₇₅N under Al₂O₃."], "conventions": "Edges, levels and orbitals count from each functional's own valence edge of Al₀.₂₅Ga₀.₇₅N, where that layer comes nearest to the bare defect. A built-in field makes that edge vary with depth, which moves any energy that changes the charge. A binding energy is what it takes to remove the passivant, and a reaction energy is negative where passivation gives energy off. An energy at an edge or at mid-gap has the Fermi level there in Al₀.₂₅Ga₀.₇₅N, and each defect in its lowest held charge. Atoms keep their numbers in the clean stack, added ones follow those, and z runs across the layers. Each near atom is at its periodic image nearest the defect, so a bond may cross the cell's edge. An IAO charge is an atom's charge in our DFT code's intrinsic atomic orbitals.", "band_edges_eV": {"HSE06": {"Al₀.₂₅Ga₀.₇₅N": {"valence": 0.0, "conduction": 3.71}, "amorphous Al₂O₃": {"valence": -0.22, "conduction": 5.21}}, "HISS": {"Al₀.₂₅Ga₀.₇₅N": {"valence": 0.0, "conduction": 4.6}, "amorphous Al₂O₃": {"valence": -0.44, "conduction": 6.06}}, "TASK": {"Al₀.₂₅Ga₀.₇₅N": {"valence": 0.0, "conduction": 3.67}, "amorphous Al₂O₃": {"valence": -0.07, "conduction": 6.04}}, "r²SCAN": {"Al₀.₂₅Ga₀.₇₅N": {"valence": 0.0, "conduction": 2.89}, "amorphous Al₂O₃": {"valence": 0.03, "conduction": 4.41}}, "G₀W₀ from HSE06, in the bulk crystal, on HSE06's scale, with no like correction to the defect's levels": {"known_error": "G₀W₀'s edges aren't shown to be better than the hybrids'. It has no vertex terms or vibrations, its gap of Si is 1.41 eV, or 26% over the 1.12 measured at room temperature, and a start from r²SCAN made seven crystals' gaps 6 to 15% narrower.", "Al₀.₂₅Ga₀.₇₅N": {"valence": -0.83, "conduction": 3.65}}}, "binding_energy_eV": {"against a free OH radical": {"with both in charge 0": {"HSE06": 4.32, "HISS": 4.52, "r²SCAN": 4.47}, "at the valence edge": {"HSE06": 1.33, "HISS": 1.04, "r²SCAN": 2.16}, "at mid-gap": {"HSE06": 3.19, "HISS": 3.34, "r²SCAN": 3.61}, "at the conduction edge": {"HSE06": 4.03, "HISS": 3.92, "r²SCAN": 4.39}}}, "reaction_energy_at_mid-gap_eV": {"exchanging atoms with O₂ molecules and H₂ molecules": {"HSE06": -2.8, "HISS": -3.11, "r²SCAN": -3.16}, "from H₂O, giving off 1/2 H₂": {"HSE06": -0.18, "HISS": -0.35, "r²SCAN": -0.67}}, "effect on the gap of Al₀.₂₅Ga₀.₇₅N": {"bare, it has a deep level in the gap; with the passivant, it is neutral across the gap": ["HSE06", "HISS", "r²SCAN"]}, "lowest_held_charges_as_the_Fermi_level_rises_through_that_gap": {"bare": {"HSE06": ["+1", "0", "−1"], "HISS": ["+1", "0", "−1"], "TASK": ["+1", "0", "−1"], "r²SCAN": ["+1", "0", "−1"]}, "passivated": {"HSE06": ["0"], "HISS": ["0"], "r²SCAN": ["0"]}}, "charge_transition_levels_eV": {"bare": {"+1/0": {"HSE06": 3.0, "HISS": 3.48, "TASK": 2.52, "r²SCAN": 2.31}, "0/−1": {"HSE06": 3.42, "HISS": 3.99, "TASK": 3.13, "r²SCAN": 2.82}}, "passivated": "No deep level was found."}, "agreement_of_the_functionals": {"spread_of_the_binding_energy_at_mid-gap": "0.42 eV, or 13% of HSE06's binding energy", "all_give_the_reaction_with_the_elements_one_sign": true, "all_give_one_effect_on_the_gap": true}, "bare_at_mid-gap_in_HSE06": [{"charge": "+1", "net_spin_moment_mu_B": 0, "atoms": [{"atom": "Ga144", "bonds_angstrom": {"N135": 1.883, "N126": 1.886, "N130": 1.888}, "bond_angles_degrees": [115.4, 118.8, 121.8], "iao_charge": 0.94, "iao_charge_in_the_clean_stack": 0.66}], "largest_move_of_a_host_atom_angstrom": {"within 5 Å": 0.38, "beyond": 0.18}, "included_correction_for_periodic_images_eV": 0.11}], "passivated_in_HSE06": [{"charge": "0", "net_spin_moment_mu_B": 0, "atoms": [{"atom": "O286", "bonds_angstrom": {"H287": 0.957, "Ga144": 1.838, "Al199": 1.959}, "bond_angles_degrees": [109.8, 115.3, 133.8], "iao_charge": -0.73}, {"atom": "H287", "bonds_angstrom": {"O286": 0.957}, "iao_charge": 0.4}, {"atom": "Ga144", "bonds_angstrom": {"O286": 1.838, "N130": 1.935, "N126": 1.936, "N135": 1.936}, "bond_angles_degrees": [94.5, 105.0, 108.6, 113.2, 115.8, 116.6], "iao_charge": 0.94, "iao_charge_in_the_clean_stack": 0.66}], "new_bonds_angstrom": {"Ga144–O286": 1.84, "Al199–O286": 1.96, "O286–H287": 0.96}, "largest_move_of_a_host_atom_angstrom": {"within 5 Å": 0.32, "beyond": 0.08}, "included_correction_for_periodic_images_eV": 0.0, "near_atoms_angstrom": {"O286": [0.01, 0.37, 0.42], "H287": [0.14, -0.41, 0.97], "Ga144": [-0.15, 0.04, -1.38], "Al199": [0.3, 1.99, 1.48], "N135": [1.22, -1.27, -1.77], "N130": [0.34, 1.83, -1.91], "N126": [-1.98, -0.48, -1.76], "O272": [0.3, 0.61, 2.73], "O160": [-1.13, 2.75, 0.55], "O163": [2.0, 2.29, 0.64], "Al148": [2.03, 2.25, -1.17], "O165": [1.06, -3.17, 0.61], "Ga145": [-1.04, 3.05, -1.28], "Al147": [-2.4, -2.25, -1.22], "Al271": [-1.4, 0.39, 3.31], "Al186": [1.77, -0.29, 3.21], "O176": [1.46, -1.98, 2.93], "Ga120": [1.21, -1.28, -3.74], "Al115": [0.31, 1.79, -3.79], "Ga111": [-1.95, -0.5, -3.74], "N99": [-0.15, 0.02, -4.32]}}], "hydrogen's_vibrations_in_r²SCAN": {"charge": "0", "stretches_with_only_that_bond's_atoms_moving_per_cm": [{"bond": "O286–H287", "length_angstrom": 0.961, "with_H": {"harmonic": 3795, "anharmonic_fundamental": 3618}, "with_D": {"harmonic": 2763, "anharmonic_fundamental": 2668}}]}, "charges_tried_and_not_held_with_the_passivant": {"r²SCAN": {"+2": "a hole lay in the stack's own filled states, wholly or in part", "+1": "the charge or a change of bonds went elsewhere in the stack"}}, "run_times": ["r²SCAN relaxation in our DFT code, 13 runs (284 to 286 atoms): 55 to 776 s each on 16 vCPUs (AMD EPYC, Intel Xeon).", "search of the defect's forms with the learned potential PET-MAD, 3 runs (284 to 286 atoms): 172 to 613 s each on 16 vCPUs (AMD EPYC, Intel Xeon).", "r²SCAN single point with a search for lower states in our DFT code, 5 runs (284 to 286 atoms): 111 to 289 s each on 16 vCPUs (AMD EPYC, AMD EPYC 9R45, Intel Xeon).", "r²SCAN rough single points on the proposed forms in our DFT code, 3 runs (284 to 286 atoms): 91 to 199 s each on 16 vCPUs (AMD EPYC, Intel Xeon).", "HSE06 relaxation in our DFT code, 2 runs (285 to 286 atoms): 322 to 498 s each on 16 vCPUs (AMD EPYC, Intel Xeon).", "HSE06 single point with a search for lower states in our DFT code, 4 runs (284 to 285 atoms): 36 to 44 s each on one H200.", "HSE06 relaxation in our DFT code, 3 runs (284 atoms): 21 to 24 s each on one H200.", "HISS single point with a search for lower states in our DFT code, 4 runs (284 to 285 atoms): 59 to 118 s each on one H200.", "TASK single point with a search for lower states in our DFT code, 4 runs (284 to 285 atoms): 131 to 244 s each on 16 vCPUs (AMD EPYC, Intel Xeon).", "relaxations with a learned potential, and not DFT, 2 runs (286 atoms): 9 to 14 s each on one shared H100.", "HSE06 single point with a search for lower states in our DFT code (286 atoms): 858 s on 32 vCPUs (Intel Xeon).", "HISS single point with a search for lower states in our DFT code (286 atoms): 1,124 s on 32 vCPUs (AMD EPYC).", "r²SCAN displacements of hydrogen in our DFT code (286 atoms): 1,091 s on 16 vCPUs (Intel Xeon)."]}